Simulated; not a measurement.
{"formula": "CaScPt", "space_group": "Pnma", "property": "electric field gradients and quadrupole couplings", "method": {"name": "r²SCAN", "program": "our DFT code", "known_error": "These runs use's own PAW data, which differ from the ground state's."}, "notes": ["The gradients are for atoms at rest. Vzz is the tensor's principal value of largest size. A coupling is the size of eQVzz/h, for the isotope's tabulated quadrupole moment Q (Stone, IAEA, INDC(NDS)-0833, 2021).", "Spin–orbit coupling is left out, which can move the gradients at and beside Pt. In our tests it moved some heavy elements' by next to nothing, and Bi's in Bi₂Se₃ by over half.", "We haven't compared a gradient at Pt with measurement, so the known error doesn't cover it."], "caution": "Some of these results are doubtful; see the notes after them.", "structure": {"cell": {"a": 7.526, "b": 4.35, "c": 8.525}, "sites": [["Ca", "4c", 0.0239, 0.25, 0.1721], ["Sc", "4c", 0.143, 0.25, 0.5669], ["Pt", "4c", 0.2856, 0.25, 0.886]], "relaxed_in": "r²SCAN", "starting_structure": "a guess, made by putting other elements into another crystal's structure, and relaxing or resizing it with learned potentials"}, "values": {"sites": {"Ca": {"Vzz_1e21_V_per_m2": 0.91, "asymmetry": 0.58, "isotope": "43Ca", "quadrupole_coupling_size_MHz": 0.895, "highest_NQR_line_MHz": 0.185}, "Sc": {"Vzz_1e21_V_per_m2": 1.02, "asymmetry": 0.17, "isotope": "45Sc", "quadrupole_coupling_size_MHz": 5.43, "highest_NQR_line_MHz": 1.16}, "Pt": {"Vzz_1e21_V_per_m2": -16.1, "asymmetry": 0.53, "Vzz_axis": "along c"}}}, "ground_state": {"method": "r²SCAN", "program": "our DFT code", "energy_above_hull_meV_per_atom": 0, "magnetic_order": "none"}, "notes_on_the_results": {"notes": ["By Löwdin's projections in our DFT code, Pt's d orbitals hold 9.09 electrons, and dxy + dx²−y² − (dxz + dyz)/2 − dz² is −0.01, with z along the axis of Vzz. These counts move charge from anions to cations, so they compare only between sites with like neighbours, and to about 0.03 electron. A positive imbalance makes Vzz more positive, but uneven p orbitals, which aren't counted, often outweigh it.", "The gradient at Pt is what is left of large parts that cancel.", "At Ca and Sc, a coarser mesh of k-points may change the gradient by up to a quarter, or by 0.04 × 10²¹ V/m² where it is small.", "The remaining notes are on the crystal's structure and ground state.", "An estimate puts this formula's other structure higher. It rests on a stored DFT result in VASP's r²SCAN, shifted by a fit to the scale of our DFT code's r²SCAN. Only the shift depends on a structure that a learned potential relaxed."]}, "run_times": {"this_property": ["Our DFT code, r²SCAN single point with electric field gradients (12 atoms, 660 k-points): 94 s on 4 vCPUs (Intel Xeon).", "Our DFT code, r²SCAN single point with electric field gradients on a coarser k-mesh as a check (12 atoms, 320 k-points): 84 s on 4 vCPUs (Intel Xeon).", "Our DFT code, r²SCAN single point (12 atoms, 320 k-points): 13 s on 16 vCPUs (AMD EPYC).", "Together these used 15 vCPU-minutes."]}}